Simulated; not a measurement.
{"material": "amorphous Sn₆₁In₃₉ oxide", "family": "amorphous oxide semiconductors", "design": {"base": "In", "second": "Sn", "second_percent": 61, "third": null, "third_percent": 0, "fourth": null, "fourth_percent": 0}, "nominal_atomic_percent": {"In": 13.9, "O": 64.35, "Sn": 21.75}, "method": "One cell of this glass, which learned potentials quenched from the melt and DFT then relaxed. One cell's values scatter about the glass's. Springs kept the hot anions from pairing. So fast a quench leaves more disorder than a real glass has, and the composition may really crystallise or unmix. VASP then calculated the cells in r²SCAN+rVV10 at one k-point, without spin. A cell counts as relaxed if no force is over 0.15 eV/Å. A learned potential proposes how the ions follow a strain or a field, and directions in which it slides are pinned. That can leave one cell's modulus a fifth too high. The moduli are Voigt's averages, an upper bound. Neighbours are counted within 1.32 times the cation's usual distance to its three nearest anions, and their means are over the cations. The mean bond length averages each kind of bond's median. The formation energy is from the elements' crystals and molecules, whose runs had their own cutoff and k-meshes, with no correction. The electrons' responses are plain r²SCAN's. The spectrum is of independent electrons on a finer mesh, with the empty bands raised by HSE06's shift. Tauc's line is fitted where α is 30,000 to 200,000 per cm, and no gap is given where it ends well below the cells' lowest transitions. The index is at 633 nm, from ε∞ in a finite field, with that spectrum's dispersion.", "check_against_measurements": {"summary": "Against measurements on dense films and bulk glasses of oxides and oxynitrides, this method's mean error, and its root-mean-square error in a change, were: density 1% low and 5% (45 cases); Young's modulus 18% low and 21% (29 cases); index 1% high and 3% (34 cases); dielectric constant κ 3% low and 37% (76 cases); Tauc gap 13% low and 23% (31 cases, and 1 with no value). Over amorphous materials of all sorts, they were 1% high and 2% for 50 bond lengths, and 1% high and 13% for 53 coordination numbers. No formation energy or thermal conductivity was compared.", "properties": {"density": {"bar": "met", "least_change_taken_as_resolved": "12%"}, "Young's modulus": {"bar": "missed, with an error in a change of 21% (23% among films), against a bar of 11% and 64% for predicting no change", "least_change_taken_as_resolved": "26%"}, "refractive index": {"bar": "missed, with an error in a change of 4.1% among films, against a bar of 3.5% and 19% for predicting no change", "least_change_taken_as_resolved": "7%"}, "dielectric constant κ": {"bar": "missed, with an error in a change of 37% (45% among films), against a bar of 15% and 90% for predicting no change", "least_change_taken_as_resolved": "57%"}, "mean bond length": {"bar": "missed, with an error in a change of 2.7% among films, against a bar of 2% and 22% for predicting no change", "least_change_taken_as_resolved": "4%"}, "mean coordination number": {"bar": "missed, with an error in a change of 13% (15% among films), against a bar of 10% and 69% for predicting no change", "least_change_taken_as_resolved": "17%"}}}, "atoms_in_the_cell": {"In": 14, "O": 65, "Sn": 22}, "density_g_per_cm3": 6.67, "youngs_modulus_gpa": 109.82, "mean_coordination": 5.833, "mean_bond_length_angstrom": 2.108, "formation_energy_ev_per_atom": -1.762, "bulk_modulus_gpa": 107.312, "shear_modulus_gpa": 41.303, "failures": [], "structure_from_the_learned_potential": {"cubic_cell_side_angstrom": 10.942, "positions_angstrom": {"In": [[9.38, 10.365, 3.557], [4.207, 4.249, 9.143], [5.432, 0.6, 10.639], [7.212, 2.659, 1.371], [9.84, 9.498, 7.385], [6.754, 5.757, 10.371], [2.389, 2.578, 7.246], [3.791, 5.247, 5.67], [4.686, 8.811, 4.696], [10.858, 3.521, 9.461], [8.786, 6.843, 2.199], [6.315, 7.894, 7.38], [4.743, 7.898, 0.513], [6.329, 4.737, 3.796]], "O": [[2.732, 8.806, 5.698], [4.648, 5.813, 10.618], [10.41, 5.409, 8.792], [4.459, 5.494, 3.596], [8.711, 10.68, 10.504], [9.518, 8.233, 3.955], [0.917, 5.851, 0.352], [4.879, 9.512, 7.072], [8.43, 2.868, 7.903], [8.41, 9.161, 1.754], [7.183, 2.787, 3.5], [0.323, 3.242, 3.509], [3.926, 3.331, 0.183], [1.669, 0.675, 4.293], [0.23, 6.483, 2.798], [8.031, 5.928, 3.881], [5.766, 4.319, 5.789], [0.06, 10.641, 2.165], [1.364, 7.147, 8.223], [2.546, 3.518, 5.374], [3.633, 8.519, 9.672], [2.779, 4.755, 7.609], [9.353, 7.035, 0.207], [0.96, 0.497, 10.531], [5.958, 0.841, 1.797], [2.491, 1.414, 1.945], [9.547, 2.13, 10.167], [3.328, 6.764, 1.588], [1.895, 2.952, 9.28], [0.729, 1.169, 6.918], [8.955, 1.541, 2.012], [6.109, 9.582, 0.194], [5.23, 8.436, 2.626], [6.239, 7.605, 5.228], [3.337, 0.82, 6.396], [1.874, 9.806, 8.11], [9.202, 0.485, 7.631], [8.119, 8.838, 6.545], [4.436, 2.683, 3.475], [6.239, 1.319, 5.861], [0.232, 3.583, 7.211], [4.219, 10.654, 3.774], [10.296, 6.687, 6.018], [6.782, 2.172, 10.399], [9.61, 1.181, 4.72], [6.398, 0.174, 8.737], [6.947, 7.13, 0.942], [6.189, 4.505, 1.549], [4.426, 2.399, 8.131], [0.515, 2.955, 0.615], [6.885, 7.676, 9.347], [1.832, 6.247, 5.454], [1.628, 8.629, 3.276], [6.322, 4.552, 8.784], [3.481, 0.577, 10.171], [0.853, 8.511, 10.878], [7.207, 10.62, 3.86], [7.764, 6.144, 6.99], [4.424, 6.803, 7.163], [2.883, 9.466, 1.146], [9.677, 8.498, 9.122], [0.127, 9.466, 5.7], [8.889, 3.625, 5.515], [9.272, 4.371, 2.065], [2.352, 4.21, 2.328]], "Sn": [[1.765, 10.614, 6.098], [2.335, 2.089, 0.064], [0.798, 5.529, 7.073], [8.08, 1.235, 9.126], [6.539, 9.808, 2.184], [5.695, 1.24, 3.965], [8.317, 7.223, 5.381], [9.891, 2.083, 6.529], [0.544, 7.634, 4.677], [9.264, 2.892, 3.628], [8.123, 8.664, 10.615], [1.555, 7.522, 1.547], [5.09, 0.648, 7.285], [4.125, 4.875, 1.592], [10.216, 0.785, 0.631], [7.302, 4.242, 7.008], [10.902, 7.036, 9.812], [0.378, 4.54, 1.898], [2.219, 9.9, 10.153], [2.397, 2.608, 3.66], [3.131, 8.201, 7.692], [2.262, 10.524, 2.73]]}}, "structure_relaxed_by_dft": {"cubic_cell_side_angstrom": 10.94, "positions_angstrom": {"In": [[9.395, 10.357, 3.585], [4.226, 4.256, 9.138], [5.428, 0.607, 10.633], [7.21, 2.655, 1.376], [9.86, 9.494, 7.379], [6.775, 5.75, 10.393], [2.391, 2.58, 7.241], [3.791, 5.255, 5.672], [4.662, 8.771, 4.653], [10.855, 3.517, 9.459], [8.771, 6.827, 2.192], [6.311, 7.912, 7.384], [4.749, 7.905, 0.492], [6.322, 4.725, 3.798]], "O": [[2.737, 8.8, 5.696], [4.662, 5.819, 10.61], [10.403, 5.404, 8.788], [4.458, 5.52, 3.601], [8.714, 10.679, 10.502], [9.507, 8.218, 3.949], [0.924, 5.855, 0.345], [4.857, 9.513, 7.124], [8.424, 2.86, 7.905], [8.43, 9.156, 1.738], [7.183, 2.778, 3.511], [0.324, 3.253, 3.513], [3.919, 3.342, 0.179], [1.674, 0.68, 4.296], [0.235, 6.48, 2.797], [8.023, 5.917, 3.884], [5.756, 4.316, 5.797], [0.069, 10.633, 2.175], [1.354, 7.151, 8.217], [2.556, 3.521, 5.375], [3.609, 8.507, 9.675], [2.768, 4.763, 7.62], [9.316, 6.982, 0.18], [0.953, 0.497, 10.535], [5.959, 0.839, 1.803], [2.495, 1.416, 1.941], [9.543, 2.134, 10.175], [3.329, 6.769, 1.572], [1.883, 2.931, 9.267], [0.724, 1.17, 6.908], [8.958, 1.547, 2.015], [6.115, 9.591, 0.179], [5.216, 8.459, 2.6], [6.241, 7.624, 5.225], [3.333, 0.821, 6.407], [1.846, 9.802, 8.105], [9.201, 0.479, 7.631], [8.13, 8.834, 6.553], [4.438, 2.678, 3.477], [6.233, 1.313, 5.864], [0.223, 3.588, 7.191], [4.205, 10.652, 3.793], [10.29, 6.671, 6.013], [6.784, 2.172, 10.4], [9.616, 1.188, 4.716], [6.407, 0.174, 8.733], [6.93, 7.133, 0.968], [6.186, 4.497, 1.55], [4.442, 2.399, 8.141], [0.522, 2.958, 0.619], [6.886, 7.667, 9.351], [1.83, 6.245, 5.448], [1.636, 8.624, 3.278], [6.339, 4.553, 8.794], [3.475, 0.57, 10.165], [0.834, 8.512, 10.88], [7.218, 10.609, 3.861], [7.755, 6.145, 6.993], [4.426, 6.801, 7.157], [2.874, 9.47, 1.138], [9.681, 8.5, 9.124], [0.128, 9.463, 5.666], [8.882, 3.626, 5.517], [9.268, 4.38, 2.054], [2.358, 4.215, 2.323]], "Sn": [[1.768, 10.611, 6.096], [2.337, 2.094, 0.06], [0.795, 5.531, 7.072], [8.083, 1.232, 9.13], [6.561, 9.805, 2.17], [5.698, 1.227, 3.963], [8.311, 7.217, 5.382], [9.882, 2.078, 6.528], [0.539, 7.62, 4.665], [9.264, 2.903, 3.63], [8.126, 8.666, 10.6], [1.559, 7.529, 1.545], [5.087, 0.646, 7.294], [4.13, 4.883, 1.591], [10.21, 0.78, 0.64], [7.3, 4.241, 7.01], [10.894, 7.028, 9.812], [0.382, 4.544, 1.895], [2.204, 9.902, 10.144], [2.395, 2.615, 3.657], [3.131, 8.201, 7.691], [2.265, 10.527, 2.731]]}}, "run_times": ["melt and quench on the learned potential PET-MAD-S 1.6 (101 atoms): 7,443 s on 16 vCPUs (AMD EPYC).", "r²SCAN+rVV10 relaxation in VASP, 6 runs (101 atoms): 531 to 2,863 s each on 16 vCPUs (AMD EPYC, Intel Xeon).", "r²SCAN response to a field in VASP, 4 runs (101 atoms): 1,452 to 2,084 s each on 16 vCPUs (AMD EPYC, Intel Xeon).", "r²SCAN+rVV10 force constants in VASP, 4 runs (101 atoms): 760 to 1,262 s each on 16 vCPUs (AMD EPYC, Intel Xeon).", "r²SCAN+rVV10 elastic constants in VASP, 6 runs (101 atoms): 1,283 to 1,845 s each on 16 vCPUs (AMD EPYC, Intel Xeon).", "HSE06 levels in VASP, 4 runs (101 atoms): 206 to 375 s each on 16 vCPUs (AMD EPYC, Intel Xeon).", "r²SCAN optical spectrum in VASP, 4 runs (101 atoms): 1,335 to 2,347 s each on 16 vCPUs (AMD EPYC).", "melt and quench on the learned potential PET-MAD-S 1.6 (with VASP's single points, to correct its pressure), 4 runs (101 atoms): 2,807 to 5,791 s each on 16 vCPUs (AMD EPYC).", "melt and quench on the learned potential PET-MAD-S 1.6 (101 atoms): 8,531 s on 4 vCPUs (AMD EPYC)."]}